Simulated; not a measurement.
{"formula": "La6ZnSe5", "space_group": "C2/m", "property": "Bader charges", "method": {"name": "r²SCAN+rVV10, with Bader's analysis of the density", "program": "our DFT code", "known_error": "In our tests on over 100 crystals, our DFT code's and VASP's mean charges of an element differed by 0.01 e in the median, and by about 0.3 e at most, in perchlorates, where our DFT code's match a calculation with all the electrons."}, "notes": ["A Bader charge is not an oxidation state: in a salt it's usually smaller, and in an alloy it also counts how the atoms share the space.", "Our own script averages the atoms' charges, and gives any maximum of the density on a bond between two like atoms of a non-metal or metalloid to those atoms.", "Electrons between the atoms, as in an electride, count as an atom's unless the density has a maximum there."], "values": {"mean_charges_e": {"La": 1.52, "Zn": -1.7, "Se": -1.48}, "mean_basin_volumes_Å3": {"La": 24.0, "Zn": 33.9, "Se": 33.0}}, "structure": {"cell": {"a": 7.503, "b": 12.966, "c": 7.472, "beta": 109.51}, "sites": [["La", "4i", 0.2482, 0, 0.7509], ["La", "8j", 0.2515, 0.3343, 0.7516], ["Zn", "2a", 0, 0, 0], ["Se", "2d", 0, 0.5, 0.5], ["Se", "4g", 0, 0.334, 0], ["Se", "4h", 0, 0.1681, 0.5]], "relaxed_in": "r²SCAN+rVV10", "starting_structure": "a calculated one from the Alexandria database"}, "ground_state": {"method": "r²SCAN+rVV10", "program": "our DFT code", "energy_above_hull_meV_per_atom": 16, "magnetic_order": "none"}, "run_times": {"this_property": ["Our DFT code, r²SCAN+rVV10 single point with Bader charges (12 atoms, 288 k-points): 24 s on 16 vCPUs (AMD EPYC)."]}}